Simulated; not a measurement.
{"formula": "CeB2C2", "space_group": "P4/mbm", "property": "magnetic moments under pressure", "method": {"name": "r²SCAN, from cells of slightly less and more volume with the shape and atoms relaxed, at 0 K", "program": "dft", "known_error": "In our tests of r²SCAN on three strongly magnetic metals, the net moment's fall with pressure was within 12% of the measured one in two of them, but three times too small in YFe₂, and in 29 crystals whose d ln m/d ln V was 1 or more, another meta-GGA found no magnetic order in half, and typically differed by a factor of two in the rest."}, "notes": ["The remaining notes are on the crystal's structure and ground state.", "r²SCAN leaves the 4f electron of trivalent Ce at the Fermi level, which can make an insulator a metal. A partly filled 4f shell has several states in r²SCAN, and a calculation can end in one that is up to 0.1 eV per atom above the lowest.", "r²SCAN can give a metal moments that are too large, or that the real one lacks, and can choose the wrong order."], "caution": "Some of these results are doubtful; see the notes after them.", "structure": {"cell": {"a": 5.375, "c": 3.84}, "sites": [["Ce", "2a", 0, 0, 0], ["B", "4h", 0.1372, 0.6372, 0.5], ["C", "4h", 0.3385, 0.8385, 0.5]], "relaxed_in": "r²SCAN", "starting_structure": "a measured one from the Crystallography Open Database"}, "values": {"log_moment_slope_with_log_volume": 1.49, "hydrostatic_bulk_modulus_GPa": 129}, "ground_state": {"method": "r²SCAN", "program": "dft", "energy_above_hull_meV_per_atom": 0, "magnetic_order": "antiferromagnetic", "kind_of_order_is_decided_in_this_method": false}, "notes_on_the_results": {"notes": ["With 2% less and more volume (steps of 0.02 in ln V), and the shape and atoms relaxed, in the same magnetic order, the pressure changes by +2.64 and −2.51 GPa, which is a bulk modulus of 129 GPa. Each 1% of volume changes a by 0.16% and c by 0.67%.", "The integral of the spin density's size, which is 0.20 μB per atom, changes by −3.06% when squeezed and by +2.90% when stretched, so d ln m/d ln V is 1.49.", "Its elastic constants didn't settle whether the structure is mechanically stable, and these results are for it with its symmetry kept.", "The remaining notes are on the crystal's structure and ground state.", "The magnetic order is undecided, since the lowest states are too close to rank with confidence."]}, "run_times": {"this_property": ["r²SCAN relaxation in a fixed cell, 3 runs (40 atoms, 224 k-points, spin-polarised): from 18 min (4 steps) to 51 min (6 steps) on 16 vCPUs (AMD EPYC), summing to 1.7 h.", "r²SCAN relaxation in a fixed cell, 6 runs (40 atoms, 224 k-points, spin-polarised): from 67 min (5 steps) to 3.1 h (10 steps) on 32 vCPUs (Intel Xeon), summing to 11 h.", "r²SCAN relaxation in a fixed cell, with its SCF unconverged, 6 runs (40 atoms, 224 k-points, spin-polarised): from 12 min to 39 min (2 steps) on 16 vCPUs (AMD EPYC), summing to 1.8 h.", "Together these used 413 vCPU-hours."]}}